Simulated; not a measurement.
{"formula": "KUWO6", "space_group": "Imma", "property": "orbital make-up of the electronic states", "method": {"name": "r²SCAN+U (U = 1 eV on uranium and 3 eV on W), with Löwdin's projections of the states", "program": "dft", "known_error": "We haven't tested it with a U on an f shell, and without a U another choice of orbitals often changes a share by 10 to 60% of itself, and typically moves a centre by 0.1 eV, or by 0.3 for an early metal's d and 0.7 for a metal's p."}, "notes": ["The DFT code projects the states on free atoms' orbitals, made orthogonal by Löwdin's method, and our own script averages over energy, so counts and shares are approximate.", "A shell's centre is the mean energy of the middle 80% of its filled states, over all its element's atoms, and its marks are the means around their 10% and 90% points. Its count includes its share of the bonds, so a formally empty shell has one too.", "What a shell has below the lowest energy that is counted, as in the 2s bands of N, O and F, is left out, so its count can be short.", "Energies are from the valence-band top, and states are counted down to −12 eV, or −17 for K 3p. A shell may have gaps between its marks, so its centre is a mean and needn't be a level. Weight in a distant band can pull a mark far out, and the centre too.", "The U lowers the filled states of the shell that it acts on and raises the empty ones, so these figures depend on its size.", "In reality the 5f states of U are much changed by spin–orbit coupling and by correlation, which are left out, so their figures are only a rough guide.", "The shares of the highest filled and the lowest empty state are means over any states that are degenerate with them. Those within 0.3 eV can differ, since a flatter band nearby can outweigh that state.", "The rest of the states lies in shells that aren't named, such as most elements' outer s, or in no orbital, as between the atoms. Most metals' empty p shells aren't projected on, so their neighbours' counts and shares take in part of that weight.", "The d shell of U is wide enough to take in part of the neighbours' states, so its weight in the filled states can be too high.", "These states are calculated without spin–orbit coupling, which would split W 5d.", "The remaining notes are on the crystal's structure and ground state.", "The ground state's moments on uranium are the spins alone, without the orbital moments that spin–orbit coupling brings. The real moments on uranium, and their order, may be quite different, or they may vanish.", "In our tests on UO₂, CeO₂ and CeF₃, the gap in r²SCAN+U was about 1 to 3 eV too narrow (against the measured gaps in Chen and Kaltsoyannis, J. Phys. Chem. C 126, 11426, 2022; Lukens et al., Chemical Science, 2023; and Itoh et al., Journal of Luminescence, 2009).", "With spin–orbit coupling a gap in r²SCAN+U is usually too narrow, so it needn't be nearer the real one than the gap without.", "r²SCAN+U can choose the wrong magnetic order, or give one to a crystal that really has none."], "caution": "The crystal's structure or ground state is in some doubt; see the notes after the results.", "values": {"filled_shells": {"K 3p": {"electrons_per_atom": 6.0, "centre_eV": -13.52, "lower_mark_eV": -13.6, "upper_mark_eV": -13.5}, "U 6d": {"electrons_per_atom": 1.6, "centre_eV": -3.94, "lower_mark_eV": -5.8, "upper_mark_eV": -2.3}, "U 5f": {"electrons_per_atom": 2.5, "centre_eV": -1.52, "lower_mark_eV": -3.8, "upper_mark_eV": 0.0}, "W 5d": {"electrons_per_atom": 2.9, "centre_eV": -5.12, "lower_mark_eV": -6.5, "upper_mark_eV": -3.4}, "O 2p": {"electrons_per_atom": 4.7, "centre_eV": -3.11, "lower_mark_eV": -5.5, "upper_mark_eV": -1.4}}, "shares_within_0.3_eV_of_the_valence_band_top_percent": {"U 5f": 99}, "shares_within_0.3_eV_of_the_conduction_band_bottom_percent": {"W 5d": 54, "U 5f": 32, "O 2p": 11, "the rest": 3}, "shares_of_the_highest_filled_state_percent": {"U 5f": 99}, "shares_of_the_lowest_empty_state_percent": {"W 5d": 54, "U 5f": 35, "O 2p": 9, "the rest": 2}}, "structure": {"cell": {"a": 7.398, "b": 7.738, "c": 10.869}, "sites": [["K", "4e", 0, 0.25, 0.6509], ["U", "4a", 0, 0, 0], ["W", "4c", 0.25, 0.25, 0.25], ["O", "4e", 0, 0.25, 0.2947], ["O", "4e", 0, 0.25, 0.9191], ["O", "16j", 0.205, 0.074, 0.131]], "relaxed_in": "r²SCAN+U (U = 1 eV on uranium and 3 eV on W)", "starting_structure": "a calculated one from the Alexandria database"}, "ground_state": {"method": "r²SCAN+U", "program": "dft", "energy_above_hull_meV_per_atom": 60, "magnetic_order": "antiferromagnetic"}, "notes_on_the_results": {"notes": ["The highest energy at which K 3p holds most of the states is −13.39 eV, and the next band begins 5.60 eV above that.", "The remaining notes are on the crystal's structure and ground state.", "The electrons with a U may settle in several states, and this is the lowest that a search found in this cell.", "The ground state's band edges weren't searched for again with spin–orbit coupling, so its gap with that may be too wide."]}, "run_times": {"this_property": ["r²SCAN+U single point with density of states (36 atoms, 48 k-points, 280-point k-mesh for the density of states, spin-polarised): 3.1 min on 16 vCPUs (Intel Xeon)."]}}